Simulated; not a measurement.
{"formula": "RbFe2PdCl8", "space_group": "C2/m", "property": "band gap", "method": {"name": "HSE06, without phonons or spin–orbit coupling", "program": "dft", "known_error": "In our tests on 44 magnetic insulators of 3d metals, HSE06 missed the measured gap, mostly an edge of absorption, by 0.7 eV on average, and was usually too wide."}, "notes": ["Whether the gap is direct is judged in the zone of the magnetic cell, which is twice as large as the crystal's primitive cell and folds its bands.", "The remaining notes are on the crystal's structure and ground state.", "r²SCAN+U+rVV10 can choose the wrong magnetic order, or give one to a crystal that really has none."], "structure": {"cell": {"a": 12.635, "b": 6.676, "c": 8.298, "beta": 111.76}, "sites": [["Rb", "2a", 0, 0, 0], ["Fe", "4i", 0.1933, 0, 0.6621], ["Pd", "2d", 0, 0.5, 0.5], ["Cl", "4i", 0.1883, 0, 0.3957], ["Cl", "4i", 0.368, 0, 0.8532], ["Cl", "8j", 0.0967, 0.2551, 0.7197]], "relaxed_in": "r²SCAN+U+rVV10 (U = 2.5 eV on Fe)", "starting_structure": "a calculated one from the Alexandria database"}, "values": {"band_gap_eV": 1.54, "gap_type": "indirect, but nearly direct", "least_direct_gap_eV": 1.56, "sizes_of_the_largest_moments_within_atomic_spheres_μB": {"Fe": 3.9, "Pd": 0.58, "Cl": 0.15}}, "ground_state": {"method": "r²SCAN+U+rVV10", "program": "dft", "energy_above_hull_meV_per_atom": 101, "band_gap_eV": 0.8, "magnetic_order": "antiferromagnetic"}, "run_times": {"this_property": ["HSE06 single point with band energies (24 atoms, 15 k-points, bands at 7 k-points, spin-polarised): 39 s on 32 vCPUs (AMD EPYC)."]}}